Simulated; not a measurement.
{"formula": "Ba3Pd2Zn2", "space_group": "Immm", "property": "electron–phonon coupling and superconductivity", "method": {"name": "Harmonic phonons and their coupling to the electrons by linear response in r²SCAN, without spin–orbit coupling, and then the isotropic Eliashberg equations, with an assumed μ* of 0.13, the conventional value (arXiv:cond-mat/9604124), which we take at the phonons' root mean square energy", "program": "dft", "known_error": "In our tests on 39 superconductors it gave 0.3 to 5.5 times the measured transition temperature, and typically 1.3 times, on 20 its λ was typically 1.5 times the value inferred from experiment, and a few metals that hardly superconduct, or don't, got transitions of up to 12 K."}, "notes": ["The mesh of phonons stands for a supercell 13 Å wide. The electrons' smearing of 0.4 eV, with which the phonons were calculated, can hide a weak charge-density wave. For the sums over the Fermi surface, the phonons and their coupling were interpolated onto a much denser mesh.", "Our own script gets the gap at 0 K, which is Δ and not 2Δ, from the isotropic transition by Mitrović's fit, the coherence length from that gap, and the penetration depth from λ and the plasma energy, as means over directions for a crystal without defects."], "caution": "Some of these results are doubtful; see the notes after them.", "structure": {"cell": {"a": 4.454, "b": 4.636, "c": 20.388}, "sites": [["Ba", "2a", 0, 0, 0], ["Ba", "4j", 0.5, 0, 0.1835], ["Pd", "4j", 0.5, 0, 0.3681], ["Zn", "4i", 0, 0, 0.4343]], "relaxed_in": "r²SCAN", "starting_structure": "a calculated one from the Alexandria database"}, "values": {"electron_phonon_coupling_lambda": 0.49, "lambda_by_the_element_that_moves": {"Ba": 0.24, "Pd": 0.15, "Zn": 0.1}, "three_lowest_branches_share_of_lambda_percent": 28, "most_strongly_coupled_share_of_the_zone_that_gives_half_of_lambda_percent": 36, "superconducting_temperature_K": 0.51, "superconducting_temperature_at_other_mu_star_K": {"0.10": 0.89, "0.16": 0.25}, "superconducting_temperature_anisotropic_K": 0.53, "superconducting_temperature_by_mcmillans_formula_K": 0.58, "superconducting_temperature_by_allen_and_dynes_formula_K": 0.59, "superconducting_gap_meV": 0.077, "london_penetration_depth_nm": 78, "coherence_length_nm": 700, "sommerfeld_coefficient_with_phonon_enhancement_mJ_per_K2_per_mol_of_formula_units": 18, "states_of_both_spins_at_fermi_level_per_eV_per_atom": 0.73, "plasma_energy_eV": 3.1, "root_mean_square_fermi_speed_1e6_m_per_s": 0.39, "coupling_weighted_logarithmic_mean_phonon_energy_meV": 7.4, "coupling_weighted_root_mean_square_phonon_energy_meV": 9.2, "lambda_times_mean_square_phonon_energy_meV2": 42, "phonon_energy_below_which_half_of_lambda_lies_meV": 7.2, "highest_phonon_energy_meV": 19}, "ground_state": {"method": "r²SCAN", "program": "dft", "energy_above_hull_meV_per_atom": 43, "magnetic_order": "none"}, "notes_on_the_results": {"notes": ["The density of states is averaged over much less than 0.1 eV, and a mean over that range differs from it.", "The anisotropic transition temperature is from equations that let the gap vary over the Fermi surface, and follow the density of states away from the Fermi level. At a quarter of that temperature, the middle 90% of the states at the Fermi level have gaps of 0.060 to 0.097 meV, a spread of 47% of their mean. With a transition under 1 K, that spread is unsure, and isn't among the values.", "With an eighth of the points on the mesh for the Fermi surface, λ comes out within 1%, and the transition within 0.1 K. The full mesh's density of states is within 3% of the converged one. The phonons' own mesh wasn't refined. The phonons were calculated directly at none of the wavevectors that would double the primitive cell, so an instability there could be missed.", "The Fermi level lies on a narrow peak, where the density of states is 28% above its mean over about 0.2 eV either way. The smeared phonons don't feel that peak, and scattering would wash it out, so λ may be too high. Spin fluctuations are left out, and if they are strong here they would lower the transition, or remove it."]}, "run_times": {"this_property": ["r²SCAN single point, 2 runs (7 atoms): 8 s (48 k-points) and 28 s (432 k-points) on 4 vCPUs (Intel Xeon).", "r²SCAN relaxation (7 atoms, 200 k-points, 2 steps): 10 s on 16 vCPUs (Intel Xeon).", "r²SCAN DFPT electron–phonon coupling with its ground state, Boltzmann resistivity and Eliashberg equations (7 atoms, 72 k-points, 9-point q-mesh, 1,944-point fine k- and q-mesh): 48 min on 60 vCPUs (Intel Xeon).", "Together these used 48 vCPU-hours."]}}